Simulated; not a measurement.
{"property": "migration barrier of a dopant or an impurity", "host": "GeO2", "host_structure": "α-quartz", "guest": "K", "defect": "interstitial K", "charge": 1, "unpaired_electrons": 0, "choice_of_charge": "Only this charge was tried. It needn't be the stable one at a given Fermi level.", "definition": "The highest point of the lowest path that was found on which the guest can travel without end in at least one direction, counted from the defect's lowest form (a form is a relaxed local minimum), at a fixed charge and spin. As for diffusion in equilibrium, the path needn't pass through that form, though a guest that starts there has to get out of it first. The guest may take a host atom's site while that atom stays beside it (within 3.3 Å for the lowest form, unless the path has a lower one, and about 4.7 Å on the way, or 0.3 Å more in the larger cell). It leaves out the energy to form the defect, and any trapping at others.", "method": "Plane-wave PAW DFT in our DFT code, on the host's r²SCAN lattice, with the supercell fixed and all atoms free. Forms were relaxed from many starts and joined by climbing-image elastic bands, in r²SCAN at 420 eV, in 72 sites with one mean-value k-point. The search then went on from its low forms and hops in 243 sites with the Γ point. In all it took 64 relaxations and 17 bands in r²SCAN. r²SCAN's barrier is from single points on the deciding structures, at 520 eV with one mean-value k-point. HSE06's adds to each of those the change from r²SCAN to HSE06 in the 72-site cell, where both relaxed the forms and the bands. HSE06 had no search of its own. The barrier has no spin polarisation. Single points at 420 eV, with the searches' k-points, then tested the lowest form and the highest saddle against r²SCAN's triplet and, if that lay under 2.5 eV above, against a start with opposite spins. Warnings about magnetism can come from those. A charged cell has a uniform background, and no correction, which would nearly cancel in a barrier. There is no zero-point, thermal, spin–orbit or added dispersion term.", "known_errors": "Against measured barriers of interstitials, r²SCAN missed 13 in covalent semiconductors, mostly silicon, by 0.11 eV on average (at worst 0.75 too low); 5 of H, Li and He in TiO₂, SnO₂ and In₂O₃ by 0.42 eV on average (at worst 1.15 too low); and 10 loosely measured ones, most in nitrides, by 0.43 eV on average (at worst 1.15 too low). HSE06 did about as well. None was of a halogen or in HfO₂, ZrO₂ or Al₂O₃, and a measured barrier can include trapping or be along a harder direction. The search can miss a lower form or path. A second one, with other random starts and twice the effort, moved 3 of 97 barriers by over 0.1 eV. VASP, on the same structures, came within 0.02 eV of 18 r²SCAN barriers of closed-shell defects in hosts with a gap, on average, and 0.11 at worst.", "migration_barrier_eV": {"r2SCAN": 0.24, "HSE06": 0.24}, "r2SCAN_barrier_is_for_travel": "along [0 0 1]", "directions": {"about": "These are r²SCAN's as relaxed, and those by extent count from form A. Directions and planes are in the conventional cell, and stand for their equivalents, which together may span more dimensions than one path does. All but the lowest had a lighter search, and so are upper bounds.", "r2SCAN_barriers_by_extent_of_travel_eV": {"along [0 0 1]": 0.24, "in all three dimensions": 1.47}}, "path": {"about": "Structures and energies here are r²SCAN's as relaxed, before the final single points, and energies count from form A. A letter stands for all of a form's copies by symmetry, and a hop may be taken either way. Up to five of the lowest forms are listed, with those on the path. Other atoms than those named may lie well off their sites.", "forms": {"A": {"r2SCAN_energy_eV": 0.0, "is": "K between the sites. Nearest to the guest are 2 O at 2.39 Å and 6 O at 2.65 to 2.86 Å."}}, "hops": [{"hop": 1, "between": ["A", "A"], "largest_moves": "K by 2.2 Å", "r2SCAN_energies_along_it_eV": [0.0, 0.16, 0.24, 0.15, 0.05, 0.0], "is_the_highest": true}], "a_sequence_of_hops_that_repeats": [1], "at_the_highest_saddle": "Nearest to the guest are 4 O at 2.40 to 2.46 Å, 2 O at 2.93 Å and 2 Ge at 2.95 to 2.99 Å."}, "r2SCAN_as_relaxed_by_sites_in_the_supercell_eV": {"72": 0.21, "243": 0.24, "72, for the larger cell's form and saddle": 0.21}, "structures": {"about": "The cells are the host's r²SCAN ones. The atoms are those within 4.5 Å of the guest, in Å from it, as r²SCAN relaxed them. The saddle needn't lie beside the lowest form.", "space_group": "P3_121 (152)", "conventional_cell_ang": [[4.986, 0.0, 0.0], [-2.493, 4.318, 0.0], [0.0, 0.0, 5.677]], "supercell_ang": [[-7.48, 12.955, 0.0], [-7.48, -12.955, 0.0], [0.0, 8.637, 17.032]], "lowest_form": ["K 0.00 0.00 0.00", "O -1.96 -1.28 -0.45", "O 2.09 1.06 0.45", "O -1.51 -0.15 2.17", "O 0.89 1.24 -2.17", "O 1.66 -1.59 1.44", "O 0.55 -2.24 -1.44", "O -0.83 2.37 1.37", "O -1.64 1.91 -1.37", "Ge -2.76 -0.64 1.00", "Ge 1.93 2.07 -0.99", "Ge 2.89 -0.41 0.98", "Ge -1.09 -2.71 -0.97", "Ge -0.74 1.45 -2.82", "Ge -0.88 1.37 2.82", "O -1.32 -0.12 -3.34", "O 0.76 1.09 3.35", "O -3.62 0.75 0.43", "O 1.16 3.51 -0.42", "O 3.70 -0.91 -0.47", "O -1.06 -3.67 0.47", "Ge -3.34 1.80 -0.96", "Ge 0.11 3.79 0.96", "Ge 1.54 -2.86 -2.77", "Ge 1.71 -2.76 2.78"], "highest_saddle": ["K 0.00 0.00 0.00", "O 0.21 2.34 0.48", "O -2.13 0.99 -0.47", "O 1.43 -1.46 -1.37", "O 0.54 -1.97 1.37", "O 1.17 1.21 -2.40", "O -1.63 -0.41 2.40", "Ge -1.48 2.56 0.00", "Ge 1.50 -2.59 0.00", "Ge 2.33 -0.04 -1.94", "Ge -1.13 -2.04 1.94", "O 3.08 0.51 -0.46", "O -1.98 -2.41 0.46", "O -1.68 -0.23 -3.02", "O 1.04 1.34 3.03", "Ge -2.91 0.27 -1.88", "Ge 1.23 2.66 1.88", "O -1.25 -2.87 -2.32", "O 3.11 -0.35 2.32", "O -1.54 3.46 -1.45", "O -2.23 3.07 1.46", "O 3.11 -2.72 0.58", "O 0.80 -4.06 -0.58", "O 2.87 2.77 1.33", "O -3.84 -1.09 -1.32", "Ge -1.16 -1.78 -3.68", "Ge 2.12 0.12 3.69", "Ge 3.74 2.07 -0.01", "Ge -3.67 -2.21 0.02"]}, "warnings_in_any_run_including_those_set_aside": {"cutoff_below_recommended": "The cutoff of 420 eV is below the recommended 500 eV.", "lost_moment": "An atom or the cell lost its initial magnetic moment."}, "run_times": ["a first look at one charge, with several r²SCAN relaxations side by side, in our DFT code (73 atoms): 124 s on 16 vCPUs (AMD EPYC).", "a stretch of the search, which is many r²SCAN relaxations and elastic bands, in our DFT code, 2 runs (73 to 244 atoms): 1,154 to 1,588 s each on 16 vCPUs (AMD EPYC).", "r²SCAN single point, in our DFT code, 2 runs (73 atoms): 17 to 18 s each on 16 vCPUs (AMD EPYC).", "r²SCAN single point, at the higher cutoff and on the finer mesh, in our DFT code, 2 runs (244 atoms): 66 to 77 s each on 16 vCPUs (AMD EPYC).", "relaxations in r²SCAN and then in HSE06, in our DFT code (73 atoms): 57 s on 16 vCPUs (AMD EPYC).", "elastic bands in r²SCAN and then in HSE06, with their ends' relaxations, in our DFT code (73 atoms): 240 s on 16 vCPUs (AMD EPYC).", "HSE06 single point, in our DFT code (73 atoms): 38 s on 16 vCPUs (AMD EPYC).", "r²SCAN single points that test a closed shell against spin-polarised states, in our DFT code, 3 runs (73 to 244 atoms): 38 to 187 s each on 16 vCPUs (AMD EPYC)."]}